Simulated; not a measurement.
{"film": "amorphous In–Ga–Zn oxide (In:Ga:Zn = 5:1:3)", "defect": "one H in an oxygen vacancy", "method": "Plane-wave PAW DFT in VASP 6.6.1, with the potentials In_d, Ga_d_GW, Zn, O and H, at 450 eV, in a periodic amorphous cell of about 72 metal atoms, made self-consistent at the one k-point (¼, ¼, ¼). Each run begins with a rough one in PBEsol, which in a charged cell gives a BRMIX warning, as it starts from neutral atoms. Every run is a single point at a structure that r²SCAN relaxed in our DFT code, in a cell that a learned potential had quenched. A defect's structure is a minimum from a search about one site. It needn't be the lowest there, nor its charge the stable one. The cell has one defect for about 100 O, and a uniform background cancels any charge. Its O are matched to the perfect film's by the least movement, which also names any vacant site, and a distance from the defect is from the nearest of that site and its H. r²SCAN and LAK are meta-GGAs, and HSE06 is a screened hybrid. A quadrupole coupling, as NMR sees it, is C_Q = eQV_zz/h, where V_zz is the largest principal value in size of the electric field gradient at the nucleus, with the atoms at rest and no spin. η is that tensor's asymmetry, from 0 to 1, and near 1 the sign of C_Q means little. Q is 2.85783 for ²H, −25.58 for ¹⁷O, 772 for ¹¹⁵In, 107 for ⁷¹Ga and 122 for ⁶⁷Zn, in mb (Pyykkö, Mol. Phys. 116, 1328, 2018), the last good to 8%. The cores are frozen, so their polarisation is left out. The atoms described are any H, any hydroxyl's O, the nearest metal to any H on metal and, where electrons are trapped, the nearby metal or pair of metals whose spheres gain most s electrons in r²SCAN. Beside an H, those must also match the metals that hold the electrons in our DFT code. If that leaves no O or no metal, the most changed one is added, which is that within 4 Å whose 1s level the defect moves most, up or down. In, Ga and Zn count as bonded to O within 2.65, 2.35 and 2.5 Å, and to H within 2.45, 2.2 and 2.25, and H to O within 1.3.", "film's_making": "The film is modelled by 6 cubic, periodic and stoichiometric cells of 168 atoms, with no surface and no hydrogen of their own. A learned potential cooled each from a melt, at 10 K/ps from 1,900 to 700 K, at no pressure. 2 more of this film's cells were dropped for beginning to crystallise. r²SCAN relaxed the cells to zero pressure, though a cube keeps a shear stress of about 1 GPa, and aged them: it put a vacancy (neutral, and +2) or a proton at each O, or a hydride beside each metal atom, relaxed, undid that and relaxed again, and kept any form that was over 0.04 eV lower with no O–O or metal–metal bond. A wider search can still find lower ones. A sputtered or ALD film isn't made so, and its structure may differ.", "known_errors": "Against PySCF's r²SCAN with all electrons in 11 small molecules, the gradients at In, Ga and Zn were on average 10 to 12% too small with the usual potentials, and 2 to 4% with semicore ones, which free the next s and p shells. With either they were about 4% too small at O, and 3% too large at H. In four cells of amorphous InGaZnO₄, semicore potentials raised In's by 10%, Ga's by 9% and Zn's by 4%. No value here is corrected for that. In five defects' cells with the usual potentials, a cutoff of 600 eV or four k-points moved an element's in r²SCAN by under 1% on average. No larger cell was tried, and no second code has repeated a film.", "lab_check": "Against seven measured couplings of Zn, Ga and O in crystalline oxides and hydroxides, r²SCAN's median miss was 20%, which misses our bar of 15%, LAK's 20% and HSE06's 18%. r²SCAN's were 20 to 26% too small at three Ga, 43% at the one Zn, and up to 17% too large at three O. With semicore potentials, which we tried afterwards, its median miss was 18%. We found none at In or H, or in a film.", "series": "Quadrupole couplings: single H atoms in oxygen vacancies in amorphous In–Ga–Zn oxide (In:Ga:Zn = 5:1:3)", "cell": {"name": "cell 4, site 101", "atoms_with_no_defect": "In40 Ga8 Zn24 O96", "side_Å": 13.02, "film's_density_g/cm³": 6.31}, "charge": "−1", "hydrogen_is": "H on metal", "metals_about_the_vacant_site_in_the_perfect_film": "In2GaZn", "atoms_within_4_Å_of_the_defect_or_described_below,_by_their_numbers_in_this_cell,_xyz_in_Å": "the vacant site: -0.60 -1.70 1.69; H 167: 0.00 0.00 0.00; In 1: -0.39 -3.30 2.51; In 13: 1.32 -1.27 -0.20; In 29: -1.17 1.32 -0.68; In 4: -2.40 -1.25 2.06; O 95: -2.15 0.83 1.13; Zn 62: 1.67 1.33 1.71; O 127: 0.61 -2.14 4.12; O 145: 1.99 -0.59 1.81; O 151: 0.01 1.11 -2.58; O 132: 2.59 0.16 -1.09; O 136: -2.31 -0.25 -1.73; O 85: 1.46 2.50 0.21; O 123: 0.34 -2.97 -0.79; O 148: -1.29 -4.59 0.93; O 144: -2.02 -0.48 4.21; In 28: 0.01 0.03 4.43; O 78: -3.67 -2.34 0.67; O 84: -2.87 -3.24 3.53; O 131: 1.54 -4.23 1.81; Ga 45: 1.83 0.68 -2.73; Zn 59: -1.36 2.30 2.24; Zn 56: -1.15 -0.42 -3.29; O 116: 0.24 1.71 3.10; Ga 43: -2.90 -4.01 0.24; O 141: -1.16 3.36 0.52; O 77: 1.78 -1.29 -2.90; In 31: 2.67 -1.57 3.72; In 2: 0.83 -4.93 -0.06; Zn 65: -2.51 -2.14 5.14; O 96: -0.68 -5.20 3.59", "about_this_form": ["A wider search in r²SCAN has since found a lower form at this site and charge.", "In r²SCAN this form's highest filled level lies over the conduction edge or within 0.3 eV of it, so in a larger cell the band may take its electrons.", "Its H is bonded as at charge +1, and metals nearby trap the two further electrons. Except in Ga-rich films with no In, such forms nearly always lie over their site's form at +1 in HSE06, even with the Fermi level at the conduction edge."], "nuclei": [{"nucleus": "²H of atom 167", "is": "an H on metal", "neighbours_(and_how_many_O_each_metal_has)": "In at 1.84 Å (4 O), In at 1.89 Å (5 O); nearest O at 2.56 and 2.75 Å", "C_Q_MHz": {"r²SCAN": 0.077, "LAK": 0.079, "HSE06": 0.079}, "η": {"r²SCAN": 0.09, "LAK": 0.09, "HSE06": 0.09}}, {"nucleus": "¹⁷O of atom 132", "is": "the most changed O within 4 Å", "neighbours_(and_how_many_O_each_metal_has)": "Ga at 1.89 Å (5 O), In at 2.11 Å (4 O), In at 2.42 Å (6 O), In at 2.61 Å (6 O)", "from_the_defect_Å": 2.82, "in_the_perfect_film": "Ga at 1.89 Å (4 O), In at 2.09 Å (5 O), In at 2.19 Å (6 O), Zn at 2.42 Å (5 O)", "moved_from_there_Å": 1.97, "in_the_perfect_film_in_r²SCAN": {"C_Q_MHz": 3.82, "η": 0.35}, "C_Q_MHz": {"r²SCAN": -2.54, "LAK": -2.41, "HSE06": -2.64}, "η": {"r²SCAN": 0.69, "LAK": 0.69, "HSE06": 0.67}}, {"nucleus": "¹¹⁵In of atom 13", "is": "the nearest metal to an H on metal", "neighbours": "O at 2.04, 2.11, 2.22 and 2.23 Å; H at 1.84 Å; nearest metal In at 3.14 Å", "from_the_defect_Å": 1.84, "in_the_perfect_film": "O at 2.03, 2.09, 2.10, 2.16 and 2.27 Å; nearest metal Zn at 3.21 Å", "moved_from_there_Å": 0.7, "in_the_perfect_film_in_r²SCAN": {"C_Q_MHz": -211, "η": 0.75}, "C_Q_MHz": {"r²SCAN": 275, "LAK": 273, "HSE06": 285}, "η": {"r²SCAN": 0.57, "LAK": 0.57, "HSE06": 0.63}}, {"nucleus": "¹¹⁵In of atom 4", "is": "a metal with a share of the trapped electrons", "neighbours": "O at 2.18, 2.19, 2.28, 2.31 and 2.52 Å; nearest metal In at 2.91 Å", "from_the_defect_Å": 1.89, "in_the_perfect_film": "O at 2.06, 2.12, 2.13, 2.24, 2.26 and 2.29 Å; nearest metal Zn at 3.20 Å", "moved_from_there_Å": 0.2, "s_electrons_gained_in_r²SCAN": 0.12, "in_the_perfect_film_in_r²SCAN": {"C_Q_MHz": -175, "η": 0.93}, "C_Q_MHz": {"r²SCAN": -232, "LAK": -250, "HSE06": -251}, "η": {"r²SCAN": 0.95, "LAK": 0.87, "HSE06": 0.91}}, {"nucleus": "¹¹⁵In of atom 1", "is": "a metal with a share of the trapped electrons", "neighbours": "O at 2.20, 2.22, 2.23 and 2.25 Å; nearest metal In at 2.91 Å", "from_the_defect_Å": 1.82, "in_the_perfect_film": "O at 2.07, 2.11, 2.19, 2.22, 2.23 and 2.50 Å; nearest metal Zn at 3.04 Å", "moved_from_there_Å": 0.26, "s_electrons_gained_in_r²SCAN": 0.11, "in_the_perfect_film_in_r²SCAN": {"C_Q_MHz": -266, "η": 0.88}, "C_Q_MHz": {"r²SCAN": 237, "LAK": 242, "HSE06": 250}, "η": {"r²SCAN": 0.65, "LAK": 0.72, "HSE06": 0.69}}], "other_atoms_within_4_Å": {"columns": "the atom (and its neighbours), its distance from the defect in Å, C_Q in MHz in the perfect film in r²SCAN, the same here in r²SCAN, LAK and HSE06, and η here in r²SCAN", "rows": ["In 29 (5 O and 1 H, was 6 O) 1.89 -125 185 184 192 0.65", "O 95 (In3Zn) 2.56 1.38 -1.52 -1.46 1.55 0.89", "Zn 62 (4 O, was 5 O) 2.74 -26.0 -20.0 -20.3 -20.8 0.90", "O 127 (In3Zn) 2.75 1.32 0.67 0.76 0.86 0.83", "O 145 (In3Zn) 2.75 -1.67 1.66 1.59 1.69 0.40", "O 151 (InGaZn2) 2.81 2.61 -2.24 -2.12 -2.42 0.96", "O 136 (In2Zn2) 2.90 -1.93 -1.83 -1.70 -1.87 0.89", "O 85 (In2Zn) 2.90 4.42 3.31 2.97 3.60 0.81", "O 123 (In3) 2.94 5.86 5.50 5.12 5.80 0.82", "O 148 (In2GaZn) 3.07 -3.70 -3.50 -3.37 -3.68 0.56", "O 144 (In3Zn) 3.13 2.40 2.20 2.14 2.29 0.73", "In 28 (5 O) 3.29 -172 -207 -207 -218 0.65", "O 78 (InGaZn2) 3.30 2.49 2.36 2.23 2.40 0.61", "O 84 (InZn3, was In2Zn2) 3.30 -2.67 -2.17 -2.13 -2.22 0.25", "O 131 (In3Zn) 3.32 -1.39 -1.91 -1.78 -1.96 0.13", "Ga 45 (5 O, was 4 O) 3.36 -16.2 11.2 11.1 11.6 0.89", "Zn 59 (4 O) 3.49 17.5 16.1 16.4 16.4 0.89", "Zn 56 (4 O) 3.51 13.1 11.7 11.9 11.8 0.88", "O 116 (In2Zn2) 3.54 -2.37 -2.25 -2.12 -2.41 0.80", "Ga 43 (4 O) 3.57 14.3 13.8 14.0 14.4 0.62", "O 141 (In2GaZn) 3.59 2.63 2.48 2.30 2.58 0.26", "O 77 (InGa2) 3.64 6.49 3.69 3.46 3.85 0.39", "In 31 (6 O) 3.86 228 222 219 233 0.51", "In 2 (6 O) 3.95 192 -232 -232 -243 0.38", "Zn 65 (4 O) 3.96 16.6 13.1 13.4 13.4 0.73", "O 96 (In2Zn2) 3.98 -1.73 -1.91 -1.76 -2.16 0.66"]}, "run_times": ["r²SCAN ground state, with core levels and field gradients, in VASP, 2 runs (168 atoms): 606 to 646 s each on 16 vCPUs (AMD EPYC).", "LAK ground state, with core levels and field gradients, in VASP (168 atoms): 669 s on 16 vCPUs (Intel Xeon).", "HSE06 ground state, with core levels and field gradients, in VASP (168 atoms): 3,412 s on 16 vCPUs (AMD EPYC)."]}